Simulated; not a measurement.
{"series": "Core levels after adsorption of InMe3 on monoclinic ZrO₂(-111)", "what_changes": "how the surface is ended", "about": "These values are gathered from the members' own records, and the series may have further members that aren't given here. A pair of members is compared in the methods that have both. The methods disagree on it if two put it in opposite orders, each by more than any stated margin, and it's otherwise too close to tell if one is within that margin. Signs are counted likewise. A percentage is null where the mean size is within the margin. Agreement between methods doesn't show that they're right.", "quantities": [{"quantity": "In 3d5/2 binding energy from the clean face's vacuum level, in eV", "methods_and_checks": ["Plane-wave PAW DFT in VASP 6.6.1, as the difference of total energies with and without a core hole, corrected on a surface for the hole's periodic images. Each functional takes the same structure, which r²SCAN+rVV10 in our DFT code relaxed, mostly from a learned potential's proposal. Each element's binding energies are tied to one measured line, so the functionals' agreement on their size shows little, and it's their changes between members that test them. The runs have a frozen core, and on our test molecules r²SCAN's 2p shifts of Al, Si, P and S were on average 6 to 7% larger than all-electron PySCF's, by up to 0.6 eV, and some metals' were off by as large a share or more. A small shift whose initial- and final-state parts nearly cancel can be off by a larger one. A member with unlike atoms of an element gives the sort that its note names. Unless the quantity names an element, that atom can be of another element from one member to the next, as the one that binds comes first. Outside metals each face has its own zero, its vacuum level, so a change of binding energy between faces includes that of their potentials, and spectra wouldn't show it as it stands. Members can differ in their site and coverage, and their own records have the known errors."], "members": [{"member": "bare monoclinic ZrO₂(-111)", "note": "3d5/2 of In in InMe3, bonded to 3 C, and to O of the surface; its sort is unchecked against measurements", "r²SCAN": 448.8, "HSE06": 448.81, "PBEsol": 448.81}, {"member": "hydroxylated monoclinic ZrO₂(-111), with 4.5 bridging OH per nm²", "note": "3d5/2 of In in InMe3, bonded to 3 C, and to O of the surface; its sort is unchecked against measurements", "r²SCAN": 448.49, "HSE06": 448.49, "PBEsol": 448.46}], "agreement": {"margin": 0.1, "all methods": {"on_each_member's_sign": {"agree": 2, "disagree": 0}, "on_each_pair's_order": {"agree": 1, "disagree": 0}}, "HSE06 against r²SCAN": {"on_each_member's_sign": {"agree": 2, "disagree": 0}, "on_each_pair's_order": {"agree": 1, "disagree": 0}, "mean_difference": 0.005, "mean_absolute_difference_as_percent_of_the_mean_size": 0.0, "mean_absolute_difference_in_changes_between_members_as_percent_of_their_mean_size": 3.2}, "PBEsol against r²SCAN": {"on_each_member's_sign": {"agree": 2, "disagree": 0}, "on_each_pair's_order": {"agree": 1, "disagree": 0}, "mean_difference": -0.01, "mean_absolute_difference_as_percent_of_the_mean_size": 0.0, "mean_absolute_difference_in_changes_between_members_as_percent_of_their_mean_size": 12.9}}}, {"quantity": "shift from free InMe3's In bonded to 3 C, in eV", "methods_and_checks": ["Plane-wave PAW DFT in VASP 6.6.1, as the difference of total energies with and without a core hole, corrected on a surface for the hole's periodic images. Each functional takes the same structure, which r²SCAN+rVV10 in our DFT code relaxed, mostly from a learned potential's proposal. Each element's binding energies are tied to one measured line, so the functionals' agreement on their size shows little, and it's their changes between members that test them. The runs have a frozen core, and on our test molecules r²SCAN's 2p shifts of Al, Si, P and S were on average 6 to 7% larger than all-electron PySCF's, by up to 0.6 eV, and some metals' were off by as large a share or more. A small shift whose initial- and final-state parts nearly cancel can be off by a larger one. A member with unlike atoms of an element gives the sort that its note names. Unless the quantity names an element, that atom can be of another element from one member to the next, as the one that binds comes first. Outside metals each face has its own zero, its vacuum level, so a change of binding energy between faces includes that of their potentials, and spectra wouldn't show it as it stands. Members can differ in their site and coverage, and their own records have the known errors."], "members": [{"member": "bare monoclinic ZrO₂(-111)", "note": "3d5/2 of In in InMe3, bonded to 3 C, and to O of the surface; counted from free InMe3's In bonded to 3 C; its sort is unchecked against measurements", "r²SCAN": -1.69, "HSE06": -1.69, "PBEsol": -1.7}, {"member": "hydroxylated monoclinic ZrO₂(-111), with 4.5 bridging OH per nm²", "note": "3d5/2 of In in InMe3, bonded to 3 C, and to O of the surface; counted from free InMe3's In bonded to 3 C; its sort is unchecked against measurements", "r²SCAN": -2.0, "HSE06": -2.0, "PBEsol": -2.04}], "agreement": {"margin": 0.1, "all methods": {"on_each_member's_sign": {"agree": 2, "disagree": 0}, "on_each_pair's_order": {"agree": 1, "disagree": 0}}, "HSE06 against r²SCAN": {"on_each_member's_sign": {"agree": 2, "disagree": 0}, "on_each_pair's_order": {"agree": 1, "disagree": 0}, "mean_difference": 0.0, "mean_absolute_difference_as_percent_of_the_mean_size": 0.0, "mean_absolute_difference_in_changes_between_members_as_percent_of_their_mean_size": 0.0}, "PBEsol against r²SCAN": {"on_each_member's_sign": {"agree": 2, "disagree": 0}, "on_each_pair's_order": {"agree": 1, "disagree": 0}, "mean_difference": -0.025, "mean_absolute_difference_as_percent_of_the_mean_size": 1.4, "mean_absolute_difference_in_changes_between_members_as_percent_of_their_mean_size": 9.7}}}, {"quantity": "C 1s binding energy from the clean face's vacuum level, in eV", "methods_and_checks": ["Plane-wave PAW DFT in VASP 6.6.1, as the difference of total energies with and without a core hole, corrected on a surface for the hole's periodic images. Each functional takes the same structure, which r²SCAN+rVV10 in our DFT code relaxed, mostly from a learned potential's proposal. Each element's binding energies are tied to one measured line, so the functionals' agreement on their size shows little, and it's their changes between members that test them. The runs have a frozen core, and on our test molecules r²SCAN's 2p shifts of Al, Si, P and S were on average 6 to 7% larger than all-electron PySCF's, by up to 0.6 eV, and some metals' were off by as large a share or more. A small shift whose initial- and final-state parts nearly cancel can be off by a larger one. A member with unlike atoms of an element gives the sort that its note names. Unless the quantity names an element, that atom can be of another element from one member to the next, as the one that binds comes first. Outside metals each face has its own zero, its vacuum level, so a change of binding energy between faces includes that of their potentials, and spectra wouldn't show it as it stands. Members can differ in their site and coverage, and their own records have the known errors."], "members": [{"member": "bare monoclinic ZrO₂(-111)", "note": "1s of C in InMe3, bonded to 3 H and In, and to Zr of the surface; its sort is unchecked against measurements", "r²SCAN": 288.38, "HSE06": 288.44, "PBEsol": 288.49}, {"member": "hydroxylated monoclinic ZrO₂(-111), with 4.5 bridging OH per nm²", "note": "1s of C in InMe3, bonded to 3 H and In, and to Zr of the surface; its sort is unchecked against measurements", "r²SCAN": 288.09, "HSE06": 288.15, "PBEsol": 288.18}], "agreement": {"margin": 0.1, "all methods": {"on_each_member's_sign": {"agree": 2, "disagree": 0}, "on_each_pair's_order": {"agree": 1, "disagree": 0}}, "HSE06 against r²SCAN": {"on_each_member's_sign": {"agree": 2, "disagree": 0}, "on_each_pair's_order": {"agree": 1, "disagree": 0}, "mean_difference": 0.06, "mean_absolute_difference_as_percent_of_the_mean_size": 0.0, "mean_absolute_difference_in_changes_between_members_as_percent_of_their_mean_size": 0.0}, "PBEsol against r²SCAN": {"on_each_member's_sign": {"agree": 2, "disagree": 0}, "on_each_pair's_order": {"agree": 1, "disagree": 0}, "mean_difference": 0.1, "mean_absolute_difference_as_percent_of_the_mean_size": 0.0, "mean_absolute_difference_in_changes_between_members_as_percent_of_their_mean_size": 6.9}}}, {"quantity": "shift from free InMe3's C bonded to 3 H and In, in eV", "methods_and_checks": ["Plane-wave PAW DFT in VASP 6.6.1, as the difference of total energies with and without a core hole, corrected on a surface for the hole's periodic images. Each functional takes the same structure, which r²SCAN+rVV10 in our DFT code relaxed, mostly from a learned potential's proposal. Each element's binding energies are tied to one measured line, so the functionals' agreement on their size shows little, and it's their changes between members that test them. The runs have a frozen core, and on our test molecules r²SCAN's 2p shifts of Al, Si, P and S were on average 6 to 7% larger than all-electron PySCF's, by up to 0.6 eV, and some metals' were off by as large a share or more. A small shift whose initial- and final-state parts nearly cancel can be off by a larger one. A member with unlike atoms of an element gives the sort that its note names. Unless the quantity names an element, that atom can be of another element from one member to the next, as the one that binds comes first. Outside metals each face has its own zero, its vacuum level, so a change of binding energy between faces includes that of their potentials, and spectra wouldn't show it as it stands. Members can differ in their site and coverage, and their own records have the known errors."], "members": [{"member": "bare monoclinic ZrO₂(-111)", "note": "1s of C in InMe3, bonded to 3 H and In, and to Zr of the surface; counted from free InMe3's C bonded to 3 H and In; its sort is unchecked against measurements", "r²SCAN": -0.97, "HSE06": -0.95, "PBEsol": -0.99}, {"member": "hydroxylated monoclinic ZrO₂(-111), with 4.5 bridging OH per nm²", "note": "1s of C in InMe3, bonded to 3 H and In, and to Zr of the surface; counted from free InMe3's C bonded to 3 H and In; its sort is unchecked against measurements", "r²SCAN": -1.26, "HSE06": -1.24, "PBEsol": -1.28}], "agreement": {"margin": 0.1, "all methods": {"on_each_member's_sign": {"agree": 2, "disagree": 0}, "on_each_pair's_order": {"agree": 1, "disagree": 0}}, "HSE06 against r²SCAN": {"on_each_member's_sign": {"agree": 2, "disagree": 0}, "on_each_pair's_order": {"agree": 1, "disagree": 0}, "mean_difference": 0.02, "mean_absolute_difference_as_percent_of_the_mean_size": 1.8, "mean_absolute_difference_in_changes_between_members_as_percent_of_their_mean_size": 0.0}, "PBEsol against r²SCAN": {"on_each_member's_sign": {"agree": 2, "disagree": 0}, "on_each_pair's_order": {"agree": 1, "disagree": 0}, "mean_difference": -0.02, "mean_absolute_difference_as_percent_of_the_mean_size": 1.8, "mean_absolute_difference_in_changes_between_members_as_percent_of_their_mean_size": 0.0}}}, {"quantity": "shift from the substrate's own line, of a surface atom that the species has changed, in eV", "methods_and_checks": ["Plane-wave PAW DFT in VASP 6.6.1, as the difference of total energies with and without a core hole, corrected on a surface for the hole's periodic images. Each functional takes the same structure, which r²SCAN+rVV10 in our DFT code relaxed, mostly from a learned potential's proposal. Each element's binding energies are tied to one measured line, so the functionals' agreement on their size shows little, and it's their changes between members that test them. The runs have a frozen core, and on our test molecules r²SCAN's 2p shifts of Al, Si, P and S were on average 6 to 7% larger than all-electron PySCF's, by up to 0.6 eV, and some metals' were off by as large a share or more. A small shift whose initial- and final-state parts nearly cancel can be off by a larger one. A member with unlike atoms of an element gives the sort that its note names. Unless the quantity names an element, that atom can be of another element from one member to the next, as the one that binds comes first. Outside metals each face has its own zero, its vacuum level, so a change of binding energy between faces includes that of their potentials, and spectra wouldn't show it as it stands. Members can differ in their site and coverage, and their own records have the known errors."], "members": [{"member": "bare monoclinic ZrO₂(-111)", "note": "3d5/2 of surface Zr bonded to 6 O, and to C of the species; its sort is unchecked against measurements", "r²SCAN": 0.05, "HSE06": 0.07, "PBEsol": 0.02}, {"member": "hydroxylated monoclinic ZrO₂(-111), with 4.5 bridging OH per nm²", "note": "3d5/2 of surface Zr bonded to 6 O and H, and to C of the species; its sort is unchecked against measurements", "r²SCAN": 0.31, "HSE06": 0.34, "PBEsol": 0.28}], "agreement": {"margin": 0.1, "all methods": {"on_each_member's_sign": {"agree": 1, "disagree": 0, "too_close_to_tell": 1}, "on_each_pair's_order": {"agree": 1, "disagree": 0}}, "HSE06 against r²SCAN": {"on_each_member's_sign": {"agree": 1, "disagree": 0, "too_close_to_tell": 1}, "on_each_pair's_order": {"agree": 1, "disagree": 0}, "mean_difference": 0.025, "mean_absolute_difference_as_percent_of_the_mean_size": 13.9, "mean_absolute_difference_in_changes_between_members_as_percent_of_their_mean_size": 3.8}, "PBEsol against r²SCAN": {"on_each_member's_sign": {"agree": 1, "disagree": 0, "too_close_to_tell": 1}, "on_each_pair's_order": {"agree": 1, "disagree": 0}, "mean_difference": -0.03, "mean_absolute_difference_as_percent_of_the_mean_size": 16.7, "mean_absolute_difference_in_changes_between_members_as_percent_of_their_mean_size": 0.0}}}]}